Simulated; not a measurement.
{"formula": "Ag6Mo10O33", "space_group": "P-1", "property": "point defect", "of": {"defect": "S on O's site", "site": ["O", "2i", 0.0373, 0.6201, 0.6264]}, "method": {"name": "r²SCAN supercell at one k-point, searched from several starting structures in PBEsol, corrected for its size, and set against HSE06's band edges", "program": "VASP 6.6.1, with our DFT code for the band edges and the permittivity, and pydefect 0.10.1 for the correction"}, "notes": ["Charges from +2 to −2 were calculated, in a supercell of 98 atoms whose images lie 9.5 Å apart. There, at one mean-value k-point, away from Γ, VASP relaxed 17 defect structures with PBEsol, and then, with r²SCAN, the best at each charge that the defect held. A relaxation stops, often at its first step in the second functional, once it is predicted to gain under 4 meV more in the first or 8 meV in the second, and that gain is counted. One that runs out of steps may have up to 50 meV left. The size correction (after Kumagai and Oba) uses a static permittivity of 12 to 30 by axis. Of three sites it is on the one that is lowest at a charge of 0, by 0.34 and 2.08 eV in PBEsol. Its other charges were started only there, and on another site its levels may differ. Of the 17 sites that O has, only three were calculated.", "The remaining notes are on the crystal's structure and ground state.", "r²SCAN puts Cu's and Ag's filled d levels too high, so such a compound's gap is typically 0.8 to 1.5 eV too narrow, and can close."], "caution": "Some of these results are doubtful; see the notes after them.", "values": {"host_band_gap_eV": 3.12, "stable_charges": [2, 1, 0], "further_charges_may_be_stable": true, "transition_levels": [{"charges": "+2/+1", "above_valence_band_eV": 0.32, "below_conduction_band_eV": 2.8}, {"charges": "+1/0", "above_valence_band_eV": 0.8, "below_conduction_band_eV": 2.31}], "formation_energy_with_fermi_level_at_valence_band_top_eV": {"+2": 3.03, "+1": 3.34, "0": 4.15}, "formation_energy_with_fermi_level_in_mid_gap_eV": 4.15, "growth_for_these_energies": {"chemical_potentials_from_elements_at_0_K_eV": {"S": -2.94, "O": -1.07}, "in_equilibrium_with": ["the phases into which the crystal would decompose, in its place", "elemental Ag", "solid MoO₃ from the Materials Project", "solid Ag₄Mo₅O₁₇ (structure by analogy)", "solid Ag₃SO₄ from our own calculations"]}, "unpaired_electrons": {"+2": 0, "+1": 1, "0": 0}, "capture_of_a_carrier": {"charge_before": 1, "captures": "electron", "zero_phonon_line_eV": 2.31, "relaxation_energy_eV": 0.52, "mean_phonon_energy_meV": 62, "huang_rhys_factor": null, "classical_barrier_to_nonradiative_capture_eV": 1.53, "emission_peak_if_radiative_eV": 1.79, "emission_width_at_300_K_eV": 0.46}}, "structure": {"cell": {"a": 7.527, "b": 8.18, "c": 11.269, "alpha": 83.68, "beta": 77.36, "gamma": 74.75}, "sites": [["Ag", "2i", 0.1606, 0.478, 0.2098], ["Ag", "2i", 0.347, 0.0146, 0.2474], ["Ag", "2i", 0.494, 0.4472, 0.7621], ["Mo", "2i", 0.0678, 0.7647, 0.5074], ["Mo", "2i", 0.1505, 0.2041, 0.97], ["Mo", "2i", 0.182, -0.0007, 0.6842], ["Mo", "2i", 0.2904, 0.797, 0.9836], ["Mo", "2i", 0.4348, 0.2281, 0.4922], ["O", "1a", 0, 0, 0], ["O", "2i", 0.0302, 0.0115, 0.3764], ["O", "2i", 0.0373, 0.6201, 0.6264], ["O", "2i", 0.0993, 0.1713, 0.7742], ["O", "2i", 0.1054, 0.6686, 0.0218], ["O", "2i", 0.1787, 0.2122, 0.1181], ["O", "2i", 0.1778, 0.6512, 0.3814], ["O", "2i", 0.1864, 0.1756, 0.5188], ["O", "2i", 0.215, 0.8273, 0.7879], ["O", "2i", 0.2574, 0.3539, 0.8887], ["O", "2i", 0.2937, 0.8242, 0.5303], ["O", "2i", 0.327, 0.8006, 0.1301], ["O", "2i", 0.3484, 0.0065, 0.9208], ["O", "2i", 0.3915, 0.3826, 0.5917], ["O", "2i", 0.4049, 0.3306, 0.3531], ["O", "2i", 0.4432, 0.0148, 0.6216], ["O", "2i", 0.4839, 0.6509, 0.9147]], "relaxed_in": "r²SCAN", "starting_structure": "a calculated one from the Materials Project"}, "ground_state": {"method": "r²SCAN", "program": "our DFT code", "energy_above_hull_meV_per_atom": 15, "magnetic_order": "none"}, "notes_on_the_results": {"notes": ["Aligned by the mean electrostatic potential, HSE06's valence-band top lies 0.76 eV below r²SCAN's, and its conduction-band bottom 0.36 eV above r²SCAN's, whose gap is 2.00 eV with the supercell's settings. Unless it is said below, a deep level stays put while those edges move, so its depth changes by that edge's shift.", "At a charge of 0, it has 1 Mo at 2.16 Å and 1 Ag at 2.43 Å, where O had 1 Mo at 1.71 Å and 1 Ag at 2.32 Å, and lies 0.5 Å off the site. At a charge of −1, with one unpaired electron and 50% of the atoms' spin on one Mo, it has 1 Mo at 2.20 Å and 1 Ag at 2.41 Å, where O had 1 Mo at 1.71 Å and 1 Ag at 2.32 Å, and lies 0.5 Å off the site. At a charge of +1, with one unpaired electron and 53% of the atoms' spin on one Ag and one S, it has 1 Mo at 2.24 Å and 1 Ag at 2.33 Å, where O had 1 Mo at 1.71 Å and 1 Ag at 2.32 Å, and lies 0.5 Å off the site, and one Ag atom has moved 1.0 Å off its site. At a charge of +2, it has 1 O at 1.71 Å, where O had 1 Mo at 1.71 Å (of which 1 Mo is now 2.27 Å away), and lies 0.7 Å off the site.", "By these energies the crystal can't form from O₂ at 1000 K and 1 bar (−1.10 eV for O), so, of the growths that its competing phases allow, the one that needs the least of that gas is taken, whether or not it is the best. These energies put the crystal 15 meV per atom above its competing phases of other formulas, which is within the functional's error, so it is taken as level with them, which narrows the chemical potentials' range or fixes them.", "At a charge of +1 the defect can capture an electron from the conduction-band bottom, which frees 2.31 eV. The atoms then move, by 7.6 amu^½ Å in mass-weighted distance, and give 0.52 eV to phonons, so the emission peaks at 1.79 eV. Of that relaxation, 0.22 eV is the correction for the cell's size, mostly for the ions' polarisation beyond it. The motion and its forces are only those within the cell. By the forces that set off that motion, the phonons' mean energy is 62 meV, and so the Huang–Rhys factor is 8.4. That makes the band 0.42 eV wide at half its height in the cold, and 0.46 eV at 300 K. The two states' parabolas cross 1.5 eV up, which is the classical barrier to capture without light. Any error in HSE06's gap passes into these energies. Stiff modes rule the phonons' mean energy, and far softer ones the atoms' motion, so that Huang–Rhys factor can't be trusted. The electron is taken from its band's edge, though by this method it first traps itself in this crystal, by 0.36 eV, which would lower the zero-phonon line by as much. In our tests in GaN, this method's emission peaks were 0.15 to 0.9 eV too low.", "At a charge of −1, but for the move of the conduction-band bottom to HSE06's, electrons are bound hardly more deeply than in the perfect crystal, if at all, and may lie on the host. So that charge isn't counted. Whether a charge more negative than 0 is stable isn't known, since that turns on an energy that this method can't give.", "These numbers aren't settled, and are only for information. With the Fermi level at the valence-band top, the formation energy came out at 6.80 eV at a charge of −1 and 10.65 eV at −2. Counted from the valence-band top, the runs put the level (0/−1) at 2.66 eV.", "The level (+2/+1) lies inside r²SCAN's own valence band, and would leave the gap if it moved with that edge to HSE06's. By this method, the last hole at a charge of +2 and +1 is bound hardly more deeply, if at all, than one that traps itself in the perfect crystal, which gains 0.72 eV with its self-interaction avoided. So it may belong or pass to the host, and those charges may not be stable. An electron that might trap itself beside it wasn't sought. Only the nearest neighbours are listed, so longer bonds may be left out. In such a compound of Mo, HSE06's gap may be too wide as well as too narrow, and the levels' depths err with it. The edges' error also passes into the formation energies of charged states, and of those with a shallow or localised carrier."], "on_the_method": {"known_error": "This sort of defect wasn't checked systematically, but donors' levels deeper than 0.1 eV were 0.4 eV from measured ones on average, and anion vacancies' 0.6 eV; formation energies were 0.5 eV off for Schottky and Frenkel pairs, nearly all in halides, and a like calculation of neutral oxygen vacancies was 0.8 eV off."}}, "run_times": {"this_property": ["Our DFT code, r²SCAN single point (49 atoms, 18 k-points): 11 s on 16 vCPUs (AMD EPYC).", "Our DFT code, HSE06 single point with band energies (49 atoms, 18 k-points, bands at 4 k-points): 8.1 min on 32 vCPUs (AMD EPYC).", "Our DFT code, r²SCAN single point with band energies (49 atoms, 32 k-points, bands at 4 k-points): 18 s on 16 vCPUs (AMD EPYC).", "Our DFT code, r²SCAN DFPT Γ-point phonons, permittivity and Born charges with their ground state (49 atoms, 32 k-points, further k-points of its own for the field's response): 8.8 min on 16 vCPUs (AMD EPYC).", "Our DFT code, r²SCAN DFPT Γ-point phonons with their ground state (49 atoms, 96 k-points): 34 min on 16 vCPUs (AMD EPYC).", "pydefect, finite-size charge corrections, 23 runs: 3 to 9 s each on 4 vCPUs (Intel Xeon), summing to 99 s.", "Its runs, timed or not, include those on the perfect crystal, and any on an element, but not those behind its hull of competing phases."]}}